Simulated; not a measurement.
{"formula": "KNa2BiCl6", "space_group": "R3", "property": "relaxed structure and formation energy", "method": {"name": "r²SCAN+rVV10", "program": "dft"}, "notes": ["A learned potential took the relaxation's first steps, and DFT finished it. No distortion of lower symmetry was looked for, except any that an order of spins or orbitals brings, so the crystal may be unstable against one.", "The values with spin–orbit coupling rest on a further run, with no atom moved. All the others leave it out. In our tests on four compounds of Pb, formation energies lay 0.12 eV per atom below measured enthalpies on average without the coupling, and 0.03 below with it.", "The hull is built from a list of measured and predicted phases of these elements, in the same method. Most of those were relaxed by a learned potential and then loosely by DFT, which in a few left the potential's cell as it was.", "Without spin–orbit coupling, which lowers free atoms of Tl, Pb, Bi and Po, the cohesive energy is too high.", "A label such as Na1 counts that element's sites, in the structure's order.", "The formation energy is relative to bcc K, bcc Na, rhombohedral Bi and Cl₂ molecules.", "Our list of phases has no other structure of this formula, so none was compared.", "Without spin–orbit coupling, the gap in r²SCAN+rVV10 of a compound of Pb, Bi or Po can be far wider than the real one, as it is in PbTe and Bi₂Te₃.", "With spin–orbit coupling a gap in r²SCAN+rVV10 is usually too narrow, so it needn't be nearer the real one than the gap without."], "structure": {"cell": {"a": 7.135, "c": 19.035}, "sites": [["K", "3a", 0, 0, 0], ["Na", "3a", 0, 0, 0.2017], ["Na", "3a", 0, 0, 0.7163], ["Bi", "3a", 0, 0, 0.5183], ["Cl", "9b", 0.0137, 0.3467, 0.7827], ["Cl", "9b", 0.0755, 0.718, 0.2772]], "relaxed_in": "r²SCAN+rVV10", "before_relaxation": {"source": "a calculated one from the Alexandria database", "space_group": "R3", "cell": {"a": 7.287, "c": 19.661}, "sites": [["K", "3a", 0, 0, 0], ["Na", "3a", 0, 0, 0.2006], ["Na", "3a", 0, 0, 0.7154], ["Bi", "3a", 0, 0, 0.5171], ["Cl", "9b", 0.0066, 0.3479, 0.7812], ["Cl", "9b", 0.0734, 0.7107, 0.2732]]}}, "values": {"formation_energy_eV_per_atom": -1.816, "energy_above_hull_meV_per_atom": 23, "cohesive_energy_eV_per_atom": 3.18, "band_gap_eV": 4.49, "gap_is_direct": false, "least_direct_gap_eV": 4.55, "density_g_per_cm3": 3.01, "volume_Å3_per_atom": 27.98, "magnetic_order": "none", "formation_energy_with_spin_orbit_eV_per_atom": -1.771, "band_gap_with_spin_orbit_eV": 3.44, "least_direct_gap_with_spin_orbit_eV": 3.44, "dimensions_of_bonding": 3, "is_polar": true, "nearest_neighbours_Å": {"Bi–Cl": 2.7, "Na–Cl": 2.74, "K–Cl": 3.03}, "neighbours": {"K": "6 Cl (3 at 3.03 and 3 at 3.18 Å) [KCl₆ octahedron, angles 77 to 108°]", "Na1": "6 Cl (3 at 2.74 and 3 at 2.80 Å) [NaCl₆ octahedron, angles 81 to 95°]", "Na2": "6 Cl (3 at 2.74 and 3 at 2.87 Å) [NaCl₆ octahedron, angles 76 to 100°]", "Bi": "6 Cl (3 at 2.70 and 3 at 2.76 Å) [BiCl₆ octahedron, angles 82 to 99°]", "Cl1": "2 Na at 2.74 and 2.80 Å, 1 Bi at 2.76 Å and 1 K at 3.18 Å", "Cl2": "1 Bi at 2.70 Å, 2 Na at 2.74 and 2.87 Å and 1 K at 3.03 Å"}, "shortest_distances_of_other_pairs_Å": {"Na–Bi": 3.77, "K–Na": 3.84}, "lowest_mixture_of_other_formulas": [{"formula": "K2BiCl5", "space_group": "Pnma", "share_of_atoms": 0.4, "formation_energy_eV_per_atom": -1.835, "structure_is_from": "Alexandria"}, {"formula": "NaCl", "space_group": "Fm-3m", "share_of_atoms": 0.3, "formation_energy_eV_per_atom": -2.147, "structure_is_from": "the Materials Project"}, {"formula": "NaBiCl4", "space_group": "P-1", "share_of_atoms": 0.3, "formation_energy_eV_per_atom": -1.537, "structure_is_from": "our own calculations"}], "energy_above_that_mixture_meV_per_atom": 23}, "notes_on_the_results": {"notes": ["Through its 6 Cl, Na1 shares edges with 3 Bi, and corners with 6 Na (Na–Cl–Na 131 to 147°). Through its 6 Cl, Na2 shares a face with 1 Bi, and corners with 6 Na (Na–Cl–Na 131 to 147°) and 3 Bi. Through its 6 Cl, Bi shares a face with 1 Na, edges with 3 Na, and corners with 3 Na. That count leaves out K.", "The relaxed crystal is itself among the listed phases, one from Alexandria.", "No moments survive from a start with parallel spins.", "The band gap is indirect, from a point near k = (0.33, −0.22, 0.06) to the zone-boundary point k = (0, 0, 1.5). The least direct gap lies at the zone-boundary point k = (0, 0, 1.5). Here k is in the reciprocal axes of the conventional cell."], "on_the_method": {"known_error": "On compounds with a large volume per atom in our tests, it missed measured formation enthalpies by 0.06 eV per atom and volumes by 1.7% on average. Its competing phases and elements may have used any of our builds. Put on one zero, their energies agreed within 0.13 meV per atom in nine of ten, but about one magnetic run in fifty ended in another state."}}, "run_times": {"relaxation_and_ground_state": ["The learned potential PET-MAD, first guess at the structure, which DFT may not use (10 atoms): 12 s on 4 vCPUs (Intel Xeon).", "r²SCAN+rVV10 single point, 3 runs (10 atoms): from 8 s (25 k-points) to 38 s (162 k-points) on 4 vCPUs (Intel Xeon), summing to 61 s.", "r²SCAN+rVV10 relaxation (10 atoms, 50 k-points, 6 steps): 8 s on 16 vCPUs (Intel Xeon).", "r²SCAN+rVV10 single point with band energies, 2 runs (10 atoms, 50 k-points): 13 s (bands at 18 k-points) and 27 s (bands at 41 k-points) on 4 vCPUs (Intel Xeon).", "r²SCAN+rVV10+SOC single point with band energies, 2 runs (10 atoms, 25 k-points): 12 s (bands at 11 k-points) and 13 s (with a search for the band edges over many further k-points) on 16 vCPUs (Intel Xeon).", "Together these used 16 vCPU-minutes."]}}